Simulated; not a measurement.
{"formula": "Rb4PdO4", "space_group": "C2/m", "property": "orbital make-up of the electronic states", "method": {"name": "r²SCAN, with Löwdin's projections of the states", "program": "our DFT code", "known_error": "In our tests on 61 crystals, our DFT code and VASP agreed within 0.05 eV on a centre and 1 point on a share nine times in ten, but another choice of orbitals often changes a share by 10 to 60% of itself, and typically moves a centre by 0.1 eV, or by 0.3 for an early metal's d and 0.7 for a metal's p."}, "notes": ["Our DFT code projects the states on free atoms' orbitals, made orthogonal by Löwdin's method, and our own script averages over energy, so counts and shares are approximate.", "A shell's centre is the mean energy of the middle 80% of its filled states, over all its element's atoms, and its marks are the means around their 10% and 90% points. Its count includes its share of the bonds, so a formally empty shell has one too.", "What a shell has below the lowest energy that is counted, as in the 2s bands of N, O and F, is left out, so its count can be short.", "Energies are from the Fermi level, and states are counted down to −12 eV, or −17 for Rb 4p. A shell may have gaps between its marks, so its centre is a mean and needn't be a level. Weight in a distant band can pull a mark far out, and the centre too.", "Densities of states are of both spins, and are converged to about 5%, except beside narrow peaks and in dips. Those at the Fermi level are averaged over about 0.1 eV, so beside a steep edge they take in its tail.", "The empty d shell of Rb isn't projected on, though those of Ca, Sr and Ba are. So the other atoms' figures take in part of that weight, and can read up to about a fifth higher than they would beside one of those three.", "The rest of the states lies in shells that aren't named, such as most elements' outer s, or in no orbital, as between the atoms. Most metals' empty p shells aren't projected on, so their neighbours' counts and shares take in part of that weight.", "These states are calculated without spin–orbit coupling, which would split Rb 4p.", "The remaining notes are on the crystal's structure and ground state.", "Without a U, r²SCAN can turn an insulating oxide or halide with moments into a metal.", "r²SCAN can give a metal moments that are too large, or that the real one lacks, and can choose the wrong order."], "caution": "The crystal's structure or ground state is in some doubt; see the notes after the results.", "values": {"filled_shells": {"Rb 4p": {"electrons_per_atom": 5.9, "centre_eV": -10.88, "lower_mark_eV": -11.4, "upper_mark_eV": -10.4}, "Pd 4d": {"electrons_per_atom": 8.1, "centre_eV": -3.96, "lower_mark_eV": -5.5, "upper_mark_eV": -1.2}, "O 2p": {"electrons_per_atom": 5.1, "centre_eV": -2.06, "lower_mark_eV": -4.8, "upper_mark_eV": -0.6}}, "states_at_the_fermi_level_per_eV_per_atom": 0.28, "mean_states_per_eV_per_atom_in_ranges_from_the_fermi_level": {"−1.5 to 0 eV": 0.74, "−0.3 to 0 eV": 0.37, "0 to 0.3 eV": 0.57, "0 to 1.5 eV": 0.15}, "shares_at_the_fermi_level_percent": {"O 2p": 66, "Pd 4d": 28, "the rest": 6}, "states_at_the_fermi_level_per_eV_per_atom_of_its_element": {"Pd 4d": 0.68, "O 2p": 0.41}}, "structure": {"cell": {"a": 9.509, "b": 6.519, "c": 6.292, "beta": 104.93}, "sites": [["Rb", "4i", 0.1871, 0, 0.5917], ["Rb", "4i", 0.3761, 0, 0.1455], ["Pd", "2a", 0, 0, 0], ["O", "8j", 0.1045, 0.2103, 0.1982]], "relaxed_in": "r²SCAN", "starting_structure": "a calculated one, made by putting other elements into a structure from the Materials Project or the Crystallography Open Database and relaxing it with the learned potential PET-OMat"}, "ground_state": {"method": "r²SCAN", "program": "our DFT code", "energy_above_hull_meV_per_atom": 21, "magnetic_order": "ferromagnetic", "kind_of_order_is_decided_in_this_method": false}, "notes_on_the_results": {"notes": ["Within 1.5 eV of the Fermi level the density of states, per eV and atom and averaged over about 0.1 eV, is highest (1.50) at −1.25 eV. It stays above half of that from −1.63 to −1.07 eV, which reaches beyond those 1.5 eV. Within 1.5 eV of the Fermi level it is lowest (0.000) at +1.45 eV.", "The remaining notes are on the crystal's structure and ground state.", "The magnetic order is undecided, since the lowest states are too close to rank with confidence.", "A distortion to a lower symmetry strains the crystal by up to 0.3% and shifts atoms by up to 0.05 Å, which is averaged out in the structure that is given."]}, "run_times": {"this_property": ["Our DFT code, r²SCAN single point with density of states (18 atoms, 140 k-points, 864-point k-mesh for the density of states, spin-polarised): 5.5 min on 16 vCPUs (AMD EPYC)."]}}